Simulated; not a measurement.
{"formula": "Ra2B5O9I", "space_group": "Pnn2", "property": "point defect", "of": {"defect": "Be on B's site", "site": ["B", "4c", 0.1763, 0.2963, 0.5]}, "method": {"name": "HSE06 supercell at one k-point, with the atoms held where r²SCAN left them after a search in PBEsol, and corrected for its size", "program": "VASP 6.6.1, with our DFT code for the band gap and the permittivities, and pydefect 0.10.1 for the correction", "known_error": "Only two deep acceptors' levels were checked, which were 0.06 and 0.13 eV deeper than measured; it binds localised holes less deeply than our study in r²SCAN, by up to 2 eV in the widest gaps."}, "notes": ["Only the nearest neighbours are listed, so longer bonds may be left out.", "The remaining notes are on the crystal's structure and ground state.", "Nearly all the compounds of Ra from which the hull is built are copies of like elements' compounds, so a missing competing phase is likelier than usual.", "The gap in r²SCAN is typically 20 to 30% too narrow, by our tests.", "With spin–orbit coupling a gap in r²SCAN is usually too narrow, so it needn't be nearer the real one than the gap without."], "caution": "Some of these results are doubtful; see the notes after them.", "values": {"host_band_gap_eV": 5.35, "stable_charges": [0, -1], "further_charges_may_be_stable": true, "transition_levels": [{"charges": "0/-1", "above_valence_band_eV": 0.61, "below_conduction_band_eV": 4.73}]}, "structure": {"cell": {"a": 12.027, "b": 11.881, "c": 6.745}, "sites": [["Ra", "4c", 0.0218, 0.2125, 0], ["Ra", "4c", 0.2235, 0.5451, 0.1549], ["B", "4c", 0.0477, 0.7324, 0.4697], ["B", "4c", 0.1763, 0.2963, 0.5], ["B", "4c", 0.216, 0.7156, 0.6782], ["B", "4c", 0.232, 0.8121, 0.3431], ["B", "4c", 0.2571, 0.9851, 0.1334], ["O", "4c", 0.062, 0.2763, 0.418], ["O", "4c", 0.0923, 0.7193, 0.654], ["O", "4c", 0.1212, 0.7542, 0.3134], ["O", "4c", 0.1851, 0.2625, 0.7092], ["O", "4c", 0.1997, 0.4193, 0.4837], ["O", "4c", 0.2168, 0.9342, 0.3009], ["O", "4c", 0.2417, 0.7301, 0.8853], ["O", "4c", 0.2432, 0.0989, 0.0977], ["O", "4c", 0.2326, 0.3, 0.0496], ["I", "2a", 0, 0, 0.6393], ["I", "2b", 0, 0.5, -0.1325]], "relaxed_in": "r²SCAN", "starting_structure": "a guess, made by putting other elements into a known structure and scaling its cell"}, "ground_state": {"method": "r²SCAN", "program": "our DFT code", "energy_above_hull_meV_per_atom": 8, "magnetic_order": "none"}, "notes_on_the_results": {"notes": ["Charges from +1 to −1 were calculated, in a supercell of 136 atoms whose images lie 13.5 Å apart. There, at one mean-value k-point, away from Γ, VASP relaxed 13 defect structures with PBEsol, and then, with r²SCAN, the best at each charge that the defect held. A relaxation stops, often at its first step in the second functional, once it is predicted to gain under 4 meV more in the first or 8 meV in the second, and that gain is counted. One that runs out of steps may have up to 50 meV left. The size correction (after Kumagai and Oba) uses a static permittivity of 6.8 to 7.4 by axis. Of three sites it is on the one that is lowest at a charge of −1, by 0.12 and 0.43 eV in PBEsol. Its other charges were started only there, and on another site its levels may differ. Of the five sites that B has, only three were calculated.", "VASP then ran HSE06 on two of the defect's structures and on the perfect cell, with the atoms held. Those are the states that were stable in r²SCAN or might become so, and the hybrid hasn't tested any other charge. The valence-band top is the perfect cell's highest level, moved by r²SCAN's step from its k-point to the true top, and the gap of 5.3 eV is HSE06's by our DFT code. These values leave out spin–orbit coupling, which narrows the ground state's gap by 0.15 eV.", "As the Fermi level rises through the gap, the defect's charge goes from 0 to −1. (0/−1) lies 0.61 eV above the valence-band top and 4.73 eV below the conduction-band bottom. No positive state was found to be stable in the gap (but no starting structure put a second hole into the first one's distortion).", "Counting from the valence-band top, the study from r²SCAN's energies, in the same gap, has (0/−1) at 1.74 eV. That study's energy at a charge of 0 isn't plain r²SCAN's, whose self-interaction tends to spread a carrier. The trapped hole's energy is taken from its orbital, as calculated in the same structure without that carrier.", "At a charge of −1, it has 4 O at 1.63 Å, where B had 4 O at 1.47 to 1.50 Å. At a charge of 0, with one unpaired electron and 72% of the atoms' spin on one O, it has 4 O at 1.58 to 1.76 Å, where B had 4 O at 1.47 to 1.50 Å.", "With self-interaction taken out, the study in r²SCAN traps a hole 1.74 eV from the valence-band top, at a charge of 0. Methods can differ by half an eV or more on such a carrier, even on one structure.", "HSE06 often makes so wide a gap too narrow, by a few tenths of an eV or, in the widest, by over 2 eV, so levels may lie further from one edge or both than is given, and one just inside the true gap may be missed.", "The remaining notes are on the crystal's structure and ground state.", "The crystal's relaxation moved far from the starting structure.", "The ground state's band edges weren't searched for again with spin–orbit coupling, so its gap with that may be too wide."]}, "run_times": {"this_property": ["Our DFT code, r²SCAN single point (68 atoms, 12 k-points): 42 s on 16 vCPUs (Intel Xeon).", "Our DFT code, HSE06 single point with band energies (68 atoms, 4 k-points, bands at 1 k-point): 6.4 min on 32 vCPUs (Intel Xeon).", "Our DFT code, r²SCAN single point with band energies (68 atoms, 45 k-points, bands at 4 k-points): 2.2 min on 16 vCPUs (Intel Xeon).", "Our DFT code, r²SCAN DFPT Γ-point phonons, permittivity and Born charges with their ground state (68 atoms, 12 k-points, 96-point k-mesh for the field's response in a reduced basis): 90 min on 32 vCPUs (Intel Xeon).", "pydefect, finite-size charge corrections, 22 runs: 2 to 4 s each on 4 vCPUs, summing to 52 s.", "Its runs, timed or not, include those on the perfect crystal, and the semilocal search for the defect's structures."]}}